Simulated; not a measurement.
{"formula": "Ni3VO4(AsO4)", "space_group": "C2/m", "property": "lattice thermal conductivity", "of": {"temperature_K": 300}, "method": {"name": "the phonons' Boltzmann equation with three-phonon, four-phonon and isotope scattering but none by spins, and wave-like tunnelling between branches, on forces from r²SCAN+U", "program": "The DFT code, phono3py 4.13 and FourPhonon 1.3, with our own scripts for the force constants", "known_error": "In our test of r²SCAN near 300 K on 44 crystals that are bonded in three dimensions, it lay typically 13% above single crystals' measured values and 50% above polycrystals', and one in ten was off by a factor of 2. None of those was a metal or a magnet, or held hydrogen."}, "notes": ["The conductivity is a mean over directions, for the perfect lattice as it is at 0 K, whether or not that survives to this temperature.", "The force constants were fitted to the forces in 36 randomly displaced supercells, with Born charges found by perturbation theory with PBEsol+U, on the crystal as relaxed in that, with a U of 6.2 eV on Ni and 2.4 eV on V.", "The strongest bonds set the cubic forces' share, which says little of a loosely held atom.", "The carriers' medians are weighted by the heat that each mode carries, and that of the free path needn't be the product of the other two. These medians follow whichever modes still carry the heat, so more scattering can raise them.", "Branches are counted from the lowest at each wavevector.", "The phonons' mesh has 210 wavevectors, and a listed mode's share of the heat is that of all its equivalent wavevectors together. The modes nearest Γ also stand for the longer waves that the mesh misses, so their shares, and those of the lowest frequencies, depend on the mesh.", "Tunnelling between branches is in the conductivity, and is left out of the shares of the heat and of the medians.", "The crystal is taken as perfectly ordered, and any mixing of its elements on one kind of site, as in a solid solution, would usually lower the conductivity, and greatly if their masses differ widely.", "An element's sites are numbered in the order in which the structure lists them.", "The heat capacity and the diffusivity too are the vibrations' alone.", "Wavevectors q are in the reciprocal axes of the conventional cell.", "The remaining notes are on the crystal's structure and ground state.", "In our tests on oxides of divalent Mn or Ni, the gap in r²SCAN with a U was mostly too narrow, by up to 1.8 eV.", "r²SCAN+U can choose the wrong magnetic order, or give one to a crystal that really has none."], "structure": {"cell": {"a": 11.34, "b": 5.923, "c": 8.205, "beta": 89.98}, "sites": [["Ni", "2a", 0, 0, 0], ["Ni", "2d", 0, 0.5, 0.5], ["Ni", "8j", 0.1319, 0.2493, 0.7473], ["V", "4i", 0.377, 0, 0.8823], ["As", "4i", 0.1251, 0, 0.383], ["O", "4i", 0.0036, 0, 0.2509], ["O", "4i", 0.247, 0, 0.2647], ["O", "4i", 0.2493, 0, 0.771], ["O", "4i", 0.4987, 0, 0.2536], ["O", "8j", 0.1181, 0.2659, 0.9977], ["O", "8j", 0.1212, 0.2363, 0.4981]], "relaxed_in": "r²SCAN+U (U = 2.4 eV on Ni and 1 eV on V)", "starting_structure": "a calculated one from the Materials Project"}, "values": {"conductivity_W_per_m_K": 13, "conductivity_by_axis_W_per_m_K": {"a": 11, "b": 13, "c": 14}, "isotopically_pure_conductivity_W_per_m_K": 13, "conductivity_in_100_nm_grains_W_per_m_K": 6.9, "conductivity_by_axis_within_one_100_nm_grain_W_per_m_K": {"a": 5.8, "b": 7.4, "c": 7.4}, "frequency_below_which_heat_is_carried_in_100_nm_grains_cm-1": {"50%": 94, "90%": 194}, "percent_of_heat_by_the_lowest_three_branches_in_100_nm_grains": 66, "lattice_thermal_diffusivity_mm2_per_s": 4.5, "isochoric_heat_capacity_MJ_per_m3_K": 2.87, "heat_carriers": {"median_free_path_nm": 81, "median_speed_km_per_s": 3.6, "median_lifetime_ps": 22, "percent_of_heat_capacity_that_carries_half_the_heat": 0.63}, "frequency_below_which_heat_is_carried_cm-1": {"50%": 73, "90%": 145}, "percent_of_heat_by_frequency_cm-1": {"0 to 40": 17, "40 to 60": 22, "60 to 80": 19, "80 to 100": 17, "100 to 120": 8, "120 to 140": 6, "140 to 160": 2, "160 to 180": 2, "180 to 200": 1, "over 200": 5}, "percent_of_heat_by_branch": {"1": 28, "2": 29, "3": 23, "4": 5, "5": 4, "6": 1, "7 to 78": 10}, "modes_that_carry_the_most_heat": [{"branch": 1, "at": "q = (0, 0, 1/5)", "equivalent_wavevectors": 2, "frequency_cm-1": 30, "speed_km_per_s": 3.6, "lifetime_ps": 180, "percent_of_heat": 4.7}, {"branch": 2, "at": "q = (0, 0, 1/5)", "equivalent_wavevectors": 2, "frequency_cm-1": 31, "speed_km_per_s": 3.8, "lifetime_ps": 130, "percent_of_heat": 3.6}, {"branch": 1, "at": "q = (1/3, 0, 0)", "equivalent_wavevectors": 2, "frequency_cm-1": 34, "speed_km_per_s": 3.5, "lifetime_ps": 110, "percent_of_heat": 3.3}, {"branch": 3, "at": "q = (0, 1/7, 1/5)", "equivalent_wavevectors": 4, "frequency_cm-1": 78, "speed_km_per_s": 6.5, "lifetime_ps": 23, "percent_of_heat": 3.3}, {"branch": 2, "at": "q = (0, 1/7, 0)", "equivalent_wavevectors": 2, "frequency_cm-1": 32, "speed_km_per_s": 3.9, "lifetime_ps": 110, "percent_of_heat": 3.3}, {"branch": 3, "at": "q = (1/3, 0, 0)", "equivalent_wavevectors": 2, "frequency_cm-1": 68, "speed_km_per_s": 6.6, "lifetime_ps": 26, "percent_of_heat": 2.8}, {"branch": 3, "at": "q = (0, 1/7, 0)", "equivalent_wavevectors": 2, "frequency_cm-1": 54, "speed_km_per_s": 6.5, "lifetime_ps": 34, "percent_of_heat": 2.8}, {"branch": 1, "at": "q = (1/3, 1/7, 0)", "equivalent_wavevectors": 4, "frequency_cm-1": 46, "speed_km_per_s": 3.6, "lifetime_ps": 56, "percent_of_heat": 2.7}], "heat_capacity_weighted_anharmonic_linewidth_percent_of_frequency": 1.4, "cubic_forces_at_classical_thermal_displacements_percent_of_harmonic": 15, "four_phonon_percent_of_heat_carrying_phonons_scattering": 3, "tunnelling_percent_of_conductivity": 3}, "ground_state": {"method": "r²SCAN+U", "program": "dft", "energy_above_hull_meV_per_atom": 0, "magnetic_order": "antiferromagnetic"}, "notes_on_the_results": {"notes": ["The forces are those of the antiferromagnetic state that was calculated, at 0 K. Its spins then have less symmetry than the crystal, so the fit averages the force constants over their domains, and misses the harmonic forces by 0.4%. Heat that the spins carry is left out, and so is their scattering of phonons. That scattering would lower the lattice's part, above all where the spins are disordered. In our test at 300 K, MnF₂, MnO and MnTe, and NiO and Fe₂O₃ with a U, came out at 0.7 to 1.4 times their measured conductivities, but Cr₂O₃ at 3.4 times.", "The conductivity would be 3% higher without four-phonon scattering, and unchanged in the relaxation-time approximation.", "Our own correction for the longest sound waves, which phono3py's mesh samples poorly, gives 18% of the conductivity.", "The grains' walls are taken to scatter every phonon. The conductivity in grains includes 0.45 W/(m K) of tunnelling, which was calculated again with the walls' scattering added to the modes' widths. The values by axis within one grain include tunnelling.", "Tunnelling isn't calculated again for the mean values without four-phonon scattering and with one isotope of each element, but is held at 0.44 W/(m K).", "By the fitted force constants, the lowest optical mode at Γ is 124 cm⁻¹, moving the atoms mostly along a, with 50% of its kinetic energy on Ni (50% on Ni3), 20% on O, 20% on As and 10% on V; and the lowest mode of the waves that double the cell, at q = (0, 0, 1/2), is 72 cm⁻¹, moving the atoms mostly along a, with 42% of its kinetic energy on Ni (28% on Ni3 and 14% on Ni2), 28% on O (13% on O6) and 24% on As. A mode can be low because its atoms are heavy, so these shares needn't show which atom is held most loosely.", "A separate calculation of its harmonic spectrum, by frozen waves, found no imaginary mode at its own wavevectors."]}, "run_times": {"this_property": ["Drawing of randomly displaced supercells: 4 s on 4 vCPUs (AMD EPYC).", "r²SCAN+U single point, 40 runs (spin-polarised): from 31 s (156 atoms, 2 k-points) to 7.0 min (260 atoms, 4 k-points) on 16 vCPUs, summing to 90 min.", "PBEsol+U single point, 2 runs (52 atoms, spin-polarised): 18 s (24 k-points) and 61 s (80 k-points) on 16 vCPUs.", "PBEsol+U relaxation (52 atoms, 24 k-points, spin-polarised, 5 steps): 64 s on 16 vCPUs (Intel Xeon).", "PBEsol+U single point with band energies, 2 runs (52 atoms, 80 k-points, spin-polarised): 2.0 min (bands at 53 k-points) and 2.8 min (bands at 46 k-points) on 16 vCPUs (Intel Xeon).", "PBEsol+U DFPT permittivity and Born charges with their ground state (52 atoms, 36 k-points, further k-points of its own for the field's response, spin-polarised): 10 min on 16 vCPUs (Intel Xeon).", "phono3py and FourPhonon, phonon Boltzmann transport with three-phonon scattering and randomly sampled four-phonon processes, after a fit of force constants to given forces (26 atoms, 210 three-phonon q-points): 5.8 min on 16 vCPUs (AMD EPYC).", "Together these used 30 vCPU-hours."]}}